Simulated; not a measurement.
{"formula": "Ba2CaAs2", "space_group": "P2_1/c", "property": "band gap", "method": {"name": "HSE06, without phonons or spin–orbit coupling, but for the values that name the coupling", "program": "dft", "known_error": "In our tests on 150 semiconductors to which it gave 1 to 4 eV, HSE06 missed the measured gap by 0.3 eV on average, and was up to about 1 eV too narrow in ionic ones."}, "notes": ["HSE06's band edges were sought on its k-mesh, at points where the ground state's bands lie at or near their edges, and where its own levels pointed to a narrower gap. So a place that symmetry doesn't fix is usually taken from those bands, and is only rough.", "Coordinates of k are in the reciprocal axes of the conventional cell."], "structure": {"cell": {"a": 10.068, "b": 8.456, "c": 8.332, "beta": 97.47}, "sites": [["Ba", "4e", 0.0739, 0.2269, 0.0325], ["Ba", "4e", 0.3236, 0.6628, 0.9488], ["Ca", "4e", 0.376, 0.0947, 0.8499], ["As", "4e", 0.127, 0.563, 0.2397], ["As", "4e", 0.4034, 0.1077, 0.2012]], "relaxed_in": "r²SCAN+rVV10", "starting_structure": "a calculated one from the Alexandria database"}, "values": {"band_gap_eV": 2.09, "gap_type": "indirect, but nearly direct", "valence_top_at": "Γ", "conduction_bottom_at": "near k = (0, 0.2, 0)", "least_direct_gap_eV": 2.11, "least_direct_gap_at": "near k = (0, 0.12, 0)", "band_gap_with_spin_orbit_eV": 2.09}, "ground_state": {"method": "r²SCAN+rVV10", "program": "dft", "energy_above_hull_meV_per_atom": 4, "band_gap_eV": 1.74, "magnetic_order": "none"}, "notes_on_the_results": {"notes": ["At their nearest, the two edges' k-points lie 0.15 Å⁻¹ apart.", "Spin–orbit coupling doesn't change the gap in r²SCAN on this structure, and so is taken not to change HSE06's."]}, "run_times": {"this_property": ["HSE06 single point with band energies (20 atoms, 18 k-points, bands at 8 k-points): 51 s on 32 vCPUs (AMD EPYC).", "r²SCAN single point (20 atoms, 18 k-points): 22 s on 4 vCPUs (AMD EPYC).", "r²SCAN single point (20 atoms, 60 k-points): 18 s on 16 vCPUs (AMD EPYC).", "r²SCAN single point with band energies, 3 runs (20 atoms, 18 k-points): from 12 s (bands at 14 k-points) to 18 s (bands at 44 k-points) on 16 vCPUs (AMD EPYC), summing to 43 s.", "r²SCAN+SOC single point with band energies (20 atoms, 18 k-points, with a search for the band edges over many further k-points): 70 s on 16 vCPUs (AMD EPYC).", "Together these used 64 vCPU-minutes.", "Of these, the runs added for a study of the band edges with spin–orbit coupling (methods run: r²SCAN, r²SCAN+SOC) used 36 vCPU-minutes.", "A calculation may also rest on runs that weren't added for it."]}}